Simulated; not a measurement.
{"series": "HfO2 with 1 X on cation sites and 1 anion vacancy, in a cell of 32 formula units, as a (111) film at -3% strain", "what_changes": "the element X", "about": "These values are gathered from the members' own records, and the series may have further members that aren't given here. A pair of members is compared in the methods that have both. The methods disagree on it if two put it in opposite orders, each by more than any stated margin, and it's otherwise too close to tell if one is within that margin. Signs are counted likewise. A percentage is null where the mean size is within the margin. Agreement between methods doesn't show that they're right.", "quantities": [{"quantity": "the tetragonal (P4₂/nmc) phase's energy over that of the polar phase in the film's named orientation, in meV per formula unit"}, {"quantity": "the best-oriented polar phase's energy over that of the polar phase in the film's named orientation, in meV per formula unit"}, {"quantity": "the polar phase's gap, in eV", "methods_and_checks": ["DFT, from structures that the learned potential PET-MAD proposed. Each semilocal functional has its own relaxations, and any other method is a single point on those of r²SCAN+rVV10. A film is a bulk cell, strained from its own composition's stress-free polar phase. The gap counts a defect's level. The nearest checks against measurements follow. The HSE06 gap, against a film of Hf0.5Zr0.5O2: 6% too high on 1 value (mark 10%). This met our marks."], "agreement": {"margin": 0.03, "all methods": {"on_each_pair's_order": {"agree": 4, "disagree": 0, "too_close_to_tell": 2}}}}, {"quantity": "the barrier to uniform reversal by the tetragonal structure, in meV per formula unit"}, {"quantity": "the barrier to uniform reversal across the cation planes, in meV per formula unit"}, {"quantity": "the barrier on the lowest free path found, in meV per formula unit"}, {"quantity": "the polarisation that reverses by the tetragonal structure, in μC/cm²", "methods_and_checks": ["DFT, from structures that the learned potential PET-MAD proposed. Each semilocal functional has its own relaxations, and any other method is a single point on those of r²SCAN+rVV10. A film is a bulk cell, strained from its own composition's stress-free polar phase. The nearest checks against measurements follow, for r²SCAN+rVV10. The polarisation by the tetragonal route, against spontaneous ones inferred from Y-doped HfO2 films: 12% off on 3 values (mark 20%). This met our marks. That polarisation, against √3 times the remanent one of (111) HfO2 films with Ce, Y or Zr: 2.1 times as large on 5 values (mark 20%); the changes are 46% off; 2 of 2 go the right way. This missed our marks. A remanent value counts only the part of a film that is polar and switches."], "agreement": {"all methods": {"on_each_pair's_order": {"agree": 5, "disagree": 0, "too_close_to_tell": 1}}}}, {"quantity": "the polarisation that reverses across the cation planes, in μC/cm²", "methods_and_checks": ["DFT, from structures that the learned potential PET-MAD proposed. Each semilocal functional has its own relaxations, and any other method is a single point on those of r²SCAN+rVV10. A film is a bulk cell, strained from its own composition's stress-free polar phase. The nearest checks against measurements follow, for r²SCAN+rVV10. The polarisation by the tetragonal route, against spontaneous ones inferred from Y-doped HfO2 films: 12% off on 3 values (mark 20%). This met our marks. That polarisation, against √3 times the remanent one of (111) HfO2 films with Ce, Y or Zr: 2.1 times as large on 5 values (mark 20%); the changes are 46% off; 2 of 2 go the right way. This missed our marks. A remanent value counts only the part of a film that is polar and switches."], "agreement": {"all methods": {"on_each_pair's_order": {"agree": 6, "disagree": 0}}}}]}